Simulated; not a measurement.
{"formula": "Ag2PbPuCl8", "space_group": "P-1", "property": "refractive index and optical absorption", "method": {"name": "r²SCAN+rVV10 by independent particles, moved to HSE06's gap, without excitons, local fields, phonons or spin–orbit coupling", "program": "dft", "known_error": "We have no test on magnets, and in our tests on 54 other crystals with direct gaps over 1.2 eV, it missed the refractive index measured below the gap by 3% on average."}, "notes": ["Spin–orbit coupling, which is left out, splits a partly filled f shell, and may change the gap and this spectrum markedly.", "The onsets share the error of HSE06's gap. We have no test on such magnets, and in our tests on four magnetic dioxides of actinides HSE06 missed the measured gap by 0.3 eV on average.", "Coordinates of k are in the reciprocal axes of the conventional cell.", "The remaining notes are on the crystal's structure and ground state.", "A partly filled 5f shell has several states in r²SCAN, and a calculation can end in one that is up to 0.1 eV per atom above the lowest, with another gap and another ranking of the magnetic orders.", "r²SCAN puts the filled 5f levels of plutonium too high and the empty ones too low, so the real gap may be much wider than r²SCAN's, as it was by 1.5 to 2 eV in our tests of three dioxides.", "The ground state's two gaps alone don't show whether spin–orbit coupling has inverted the bands.", "r²SCAN+rVV10 can choose the wrong magnetic order, or give one to a crystal that really has none."], "caution": "Some of these results are doubtful; see the notes after them.", "structure": {"cell": {"a": 6.128, "b": 6.37, "c": 8.377, "alpha": 89.85, "beta": 90.11, "gamma": 91.7}, "sites": [["Ag", "2i", 0.4923, 0.4964, 0.7557], ["Pb", "1a", 0, 0, 0], ["Pu", "1b", 0, 0, 0.5], ["Cl", "2i", 0.2359, 0.8372, 0.2729], ["Cl", "2i", 0.2435, 0.8461, 0.7284], ["Cl", "2i", 0.2616, 0.3331, 0.5029], ["Cl", "2i", 0.266, 0.3603, 0.0058]], "relaxed_in": "r²SCAN+rVV10", "starting_structure": "a calculated one from the Alexandria database"}, "values": {"refractive_index_at_long_wavelengths": 2.38, "electronic_permittivity": 5.72, "refractive_index_at_589_nm": 1.76, "refractive_index_at_589_nm_by_polarisation": {"at 40° from b": 2.0, "at 43° from a": 1.59, "at 48° from c": 1.71}, "birefringence_at_long_wavelengths": 0.537, "birefringence_at_589_nm": 0.405, "abbe_number": null, "onset_of_direct_absorption_at_1_per_μm_eV": 0.9, "onset_above_band_gap_eV": 0.03, "onset_of_direct_absorption_at_10_per_μm_eV": 1.22, "direct_absorption_at_589_nm_per_μm": 20, "efficiency_of_an_ideal_solar_cell_0.5_μm_thick_by_direct_absorption_percent": 27.7}, "ground_state": {"method": "r²SCAN+rVV10", "program": "dft", "energy_above_hull_meV_per_atom": 47, "magnetic_order": "ferromagnetic", "kind_of_order_is_decided_in_this_method": false}, "notes_on_the_results": {"notes": ["Every transition is moved up by 0.62 eV, which makes the least direct gap 0.90 eV, as in HSE06. The band gap in HSE06 is 0.87 eV, and without a phonon or the flip of a spin nothing is absorbed between the two.", "The transition across r²SCAN+rVV10's least direct gap, at a point near k = (0.19, 0.36, −0.43), is weak: its Kane energy 2|p|²/m is 0.02 eV, as a mean over polarisations. No transition at that point up to 3.0 eV higher has a mean Kane energy of 1 eV.", "Some polarisation reaches 1 per μm at 0.90 eV, and at 1.17 eV all of them do, a spread of 0.27 eV. The first polarisation lies at 48° from a and the last at 41° from b, 78° apart.", "Up to 8 eV, the mean ε₂, smoothed by 0.1 eV, has 5 peaks, of which the lowest in energy and the most prominent are 4.1 at 1.3 eV, 2.7 at 2.0 eV, 3.8 at 5.6 eV and 4.2 at 7.4 eV.", "Light of 589 nm lies above the direct gap, so the index there is the real part of a complex one, which we haven't tested and which can change fast with the wavelength. The mean index doesn't rise from 656 nm to 486, where it is 2.18 and 1.93, so it has no Abbe number.", "The mean indices, the absorption, its onsets and the efficiency are from n and k averaged over the three principal polarisations, whose permittivities are the eigenvalues of the complex tensor. The electronic permittivity is the mean of those eigenvalues in the static limit, and so needn't be the mean index squared. At 589 nm the three polarisations have indices of 1.46, 1.67 and 2.15, and coefficients 4πk/λ of 12, 5.2 and 42 per μm. The principal polarisations aren't all linear here, so their indices differ from those of linear ones, which give the birefringence. The onsets that are given for single polarisations are for linear ones, which needn't be these. Where the polarisations differ much, a real film or powder can be far from their mean, depending on its grains' size and orientation.", "Sunlight (AM1.5G) offers 52.1 mA/cm² above the band gap of 0.87 eV, of which a film 500 nm thick on a mirror, with no reflection at its front, absorbs 51.8. With only the radiative loss of a perfect absorber with that gap, a film's efficiency would be 27.7%. That is as uncertain as the absorption near the edge.", "The shift exceeds the gap that it corrects, so the strength of the absorption near the edge is uncertain. Where that absorption is strong, the index is uncertain too, even at long wavelengths. In a magnet one shift for all transitions is crude, and those within an ion's own shell, which colour many such crystals, are missing. With Pb and Pu, spin–orbit coupling could lower the edge by anything from almost nothing to about 1.2 eV, and no value from this spectrum is corrected for that. If p, d or f levels of Pb and Pu form a band edge, spin–orbit coupling mixes them, which can brighten a weak or forbidden transition, though not one that parity forbids, and can shrink the spread between polarisations. r²SCAN+rVV10 misplaces the f levels of Pu, so the transitions from or to them are unreliable.", "The remaining notes are on the crystal's structure and ground state.", "The ground state's moments on plutonium are the spins alone, without the orbital moments that spin–orbit coupling brings. The real moments on plutonium, and their order, may be quite different, or they may vanish.", "The magnetic order is undecided, since the lowest states are too close to rank with confidence."]}, "run_times": {"this_property": ["HSE06 single point with band energies, 3 runs (12 atoms, 24 k-points, spin-polarised): from 7.8 min to 20 min (both of those: bands at 6 k-points) on 16 vCPUs, summing to 37 min.", "PBEsol+U single point, 2 runs (12 atoms, 8 k-points, spin-polarised): 23 s to 5.2 min each on 4 vCPUs (Intel Xeon).", "PBEsol+U search for the lowest filling of the orbitals (12 atoms, 8 k-points, spin-polarised, light settings): 3.5 min on 4 vCPUs (Intel Xeon).", "r²SCAN+rVV10 single point with independent-particle optics, 2 runs (12 atoms, 120 k-points, spin-polarised): 6.9 min (1 k-point for the optics, 28 empty bands) and 28 min (71 empty bands, k·p interpolation between the k-points) on 16 vCPUs (Intel Xeon).", "Together these used 20 vCPU-hours."]}}